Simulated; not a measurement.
{"molecule": "nBu", "what": "The cross section and rate for the ionisation of butyl radical by electrons, with its polarisability, in the gas", "formula": "C4H9", "smiles": "[CH2]CCC", "about": "Each species is calculated as one molecule in vacuum, in its lowest form found. Molecules are chosen to fill series, and some have never been made.", "series": ["The ions of hydrocarbon radicals, in the gas"], "method": {"structure": "The lowest form found of the neutral, a doublet, from starts that the learned potential OrbMol-v2 proposed. It was relaxed in ωB97X-D3(BJ), in PySCF.", "cross_section": "The binary-encounter-Bethe (BEB) model of Kim and Rudd (Phys. Rev. A 50, 3954), a formula with no fitted constant, on the binding and kinetic energies of Hartree–Fock orbitals from PySCF 2.15.1. Those are in def2-TZVP. The level with the largest share (99%) of the orbital that ωB97X-D3(BJ)'s ion lacks is moved to ωB97M-V's vertical ionisation energy, as is any that lies above that, and the others keep Hartree–Fock's energies, which are often too deep. The rates depend strongly on those levels, so they're rougher than the peak. It's the total over all the ions that a collision gives, but leaves out excitation followed by autoionisation. Orbitals of like energies are listed together.", "on_G₀W₀'s_levels": "The same sum, on ωB97X-D3(BJ)'s orbitals in that basis, with their binding energies from PySCF's G₀W₀ (density-fitted, by analytic continuation), and with no level moved. Each estimates a band of the photoelectron spectrum, without spin–orbit coupling, though beyond about 20 eV a real band often breaks up into satellites. Levels that DFT puts deeper than 40 eV only keep DFT's energies, and are marked so. A level's make-up is Löwdin's, in the free atoms' orbitals. Each spin has levels of its own, which only roughly stand for the ion's multiplets.", "dipole_and_polarisability": "ωB97M-V without its VV10 term, in PySCF, with all electrons in x2c-TZVPPall and diffuse functions. The polarisability is the electronic part alone, from the dipole in small static fields."}, "checks_against_measurements": ["On 13 measured peak cross sections of main-group molecules (etchants, CO2 and halides of Si, Ga, Ge and Sn), BEB on Hartree–Fock's levels is off by a mean of 1.54 Å² (20.6%), and it misses the limits that were set beforehand (20% in values, 50% in their differences, and 85% of those with the right sign). Its mean signed error is -9.8%, and its largest is 3.71 Å². Its differences between related molecules are 38% off, and 10 of the 11 that are clearly not zero have the right sign. On those 13, BEB on G₀W₀'s levels is off by 22.7%, and misses the limits too. On 7 more (alcohols, oxides of nitrogen and C2H2), which are too few to judge, the two are off by 12.5% and 20.6%, or 16.1% and 19.5% with a rough value for SiMe4.", "The rates, and the cross sections away from the peak, aren't checked.", "On 240 measured photoelectron bands up to 20 eV, of 50 small closed-shell molecules with no metal (matched in order), G₀W₀ is off by a mean of 0.24 eV (1.6%) and at most 1.0 eV, which passes the limit of 3% that was set beforehand. On 58 measured first bands of closed shells, many with heavy atoms, G₀W₀ is off by a mean of 0.15 eV (1.3%) and at most 0.5 eV, which passes the limit of 3% that was set beforehand. Radicals' aren't checked.", "On 16 measured polarisabilities (of hydrides, halides, three metallocenes and OsO4), ωB97M-V is off by a mean of 0.31 Å³ (3.6%), which passes the limit of 6% that was set beforehand, as do its trends. It had no case like this one, so this counts as unchecked."], "vertical_ionisation_energy_eV": {"ωB97M-V": 8.18, "PBE0-D3(BJ)": 8.34, "r²SCAN-D4": 8.42, "B2GP-PLYP-D3(BJ)": 8.26, "CCSD(T)": 8.32}, "Hartree–Fock_orbitals_[binding_eV,kinetic_eV,electrons]": [[9.4, 32.2, 1, "moved to the ionisation energy"], [12.7, 31.3, 3], [12.9, 28.8, 1], [13.1, 34.7, 2], [14.2, 28.9, 2], [14.5, 27.4, 1], [14.9, 26.8, 1], [15.9, 27.8, 3], [16.2, 27.1, 1], [17.1, 23.1, 2], [20.8, 31.3, 1], [21.4, 31.8, 1], [22.4, 35.1, 1], [23.3, 36.3, 1], [26.0, 36.1, 1], [26.7, 36.4, 1], [29.1, 35.0, 2], [305.3, 435.9, 8]], "BEB_cross_section_Å²": {"10 eV": 0.197, "12 eV": 0.404, "15 eV": 1.19, "20 eV": 3.52, "30 eV": 7.13, "50 eV": 10.2, "70 eV": 10.8, "100 eV": 10.5, "200 eV": 8.33, "500 eV": 4.85, "1000 eV": 2.93}, "its_peak": {"eV": 74, "Å²": 10.9}, "BEB_rate_coefficient_for_Maxwellian_electrons_m³_per_s": {"kT = 2 eV": {"value": 2.7e-16, "with_the_methods'_highest_and_lowest_ionisation_energies": [2.4e-16, 2.7e-16]}, "kT = 3 eV": {"value": 2e-15, "with_the_methods'_highest_and_lowest_ionisation_energies": [1.9e-15, 2e-15]}, "kT = 5 eV": {"value": 1.3e-14, "with_the_methods'_highest_and_lowest_ionisation_energies": [1.3e-14, 1.3e-14]}, "kT = 10 eV": {"value": 7.1e-14, "with_the_methods'_highest_and_lowest_ionisation_energies": [7e-14, 7.1e-14]}}, "on_G₀W₀'s_levels": {"G₀W₀_levels_[binding_eV,kinetic_eV,electrons,make-up]": [[8.5, 32.4, 1, "88% C 2p"], [12.1, 31.3, 4, "59% C 2p, 39% H 1s"], [12.4, 35.4, 2, "76% C 2p, 22% H 1s"], [13.5, 29.6, 2, "60% C 2p, 38% H 1s"], [13.8, 27.7, 1, "63% C 2p, 34% H 1s"], [14.1, 27.4, 1, "64% C 2p, 33% H 1s"], [15.0, 28.6, 3, "71% C 2p, 24% H 1s"], [15.3, 27.6, 1, "68% C 2p, 26% H 1s"], [16.1, 23.5, 2, "68% C 2p, 27% H 1s"], [19.3, 32.2, 2, "35% H 1s, 34% C 2p"], [20.6, 36.8, 2, "43% C 2s, 34% H 1s"], [23.3, 37.1, 2, "56% C 2s, 26% H 1s"], [25.4, 35.7, 2, "66% C 2s, 24% H 1s"], [279.4, 435.5, 8, "99% C 1s", "DFT's"]], "BEB_cross_section_Å²": {"10 eV": 0.153, "12 eV": 0.347, "15 eV": 1.43, "20 eV": 4.1, "30 eV": 8.09, "50 eV": 11.3, "70 eV": 11.9, "100 eV": 11.5, "200 eV": 8.98, "500 eV": 5.21, "1000 eV": 3.14}, "its_peak": {"eV": 72, "Å²": 11.9}, "BEB_rate_coefficient_for_Maxwellian_electrons_m³_per_s": {"kT = 2 eV": 2.8e-16, "kT = 3 eV": 2.2e-15, "kT = 5 eV": 1.5e-14, "kT = 10 eV": 8e-14}, "agreement": "Its first level, at 8.46 eV, is 3% above ωB97M-V's vertical ionisation energy. Its peak is 9% above that on Hartree–Fock's levels, and its rate at kT = 3 eV is 10% above theirs."}, "in_ωB97M-V": {"dipole_moment_D": 0.32, "mean_polarisability_Å³": 7.98}, "atoms_in_ωB97X-D3(BJ)_Å": "C 0.000 0.000 0.000; C 1.366 0.080 0.592; C 2.476 0.325 -0.435; C 3.864 0.421 0.194; H -0.844 -0.378 0.585; H -0.211 0.433 -0.983; H 1.400 0.890 1.354; H 1.584 -0.844 1.162; H 2.458 -0.487 -1.182; H 2.252 1.254 -0.989; H 4.123 -0.508 0.728; H 4.641 0.598 -0.566; H 3.914 1.247 0.924", "run_times": ["ωB97X-D3(BJ) relaxations of a neutral species, with its vibrations, and its single points in four functionals and with spin–orbit coupling, and its ions at that structure, its Hartree–Fock orbitals and its dipole in small fields, in PySCF (13 atoms): 311 s on 4 vCPUs (AMD EPYC).", "ωB97X-D3(BJ) single points of a neutral and its cation, with the neutral's Hartree–Fock orbitals and G0W0 levels, in PySCF (13 atoms): 28 s on 4 vCPUs (AMD EPYC)."]}